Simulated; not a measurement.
{"formula": "Ba2SrIn2O6", "space_group": "I4/mmm", "property": "refractive index and optical absorption", "method": {"name": "r²SCAN by independent particles, moved to HSE06's gap, without excitons, local fields, phonons or spin–orbit coupling", "program": "dft", "known_error": "In our tests on 54 crystals with direct gaps over 1.2 eV, it missed the refractive index measured below the gap by 3% on average, while Abbe numbers were about a quarter too high, and absorption near the edge was often only half the measured."}, "notes": ["The onsets share the error of HSE06's gap. In our tests on 31 oxides and halides of Zn, Cd, Ga, In, Ge, Sn or Sb, HSE06's gap was nearly always narrower than the measured one, by 0.55 eV on average.", "The remaining notes are on the crystal's structure and ground state.", "The gap of an oxide of Zn, Cd, In or tetravalent Sn in r²SCAN is often half the real one."], "caution": "Some of these results are doubtful; see the notes after them.", "values": {"refractive_index_at_long_wavelengths": 1.97, "electronic_permittivity": 3.88, "refractive_index_at_589_nm": 2.04, "refractive_index_at_589_nm_by_polarisation": {"across c": 2.05, "along c": 2.01}, "birefringence_at_long_wavelengths": 0.032, "birefringence_at_589_nm": 0.042, "abbe_number": null, "onset_of_direct_absorption_at_1_per_μm_eV": 3.05, "onset_above_band_gap_eV": 0.85, "onset_of_direct_absorption_at_10_per_μm_eV": 4.98, "direct_absorption_at_589_nm_per_μm": 0, "efficiency_of_an_ideal_solar_cell_0.5_μm_thick_by_direct_absorption_percent": 2.8}, "structure": {"cell": {"a": 4.164, "c": 21.046}, "sites": [["Ba", "4e", 0, 0, 0.1814], ["Sr", "2a", 0, 0, 0], ["In", "4e", 0, 0, 0.4033], ["O", "4e", 0, 0, 0.3038], ["O", "8g", 0, 0.5, 0.0775]], "relaxed_in": "r²SCAN", "starting_structure": "a calculated one, made by putting other elements into a structure from the Materials Project or the Crystallography Open Database and relaxing it with the learned potential PET-OMat"}, "ground_state": {"method": "r²SCAN", "program": "dft", "energy_above_hull_meV_per_atom": 0, "magnetic_order": "none"}, "notes_on_the_results": {"notes": ["Every transition is moved up by 0.88 eV, which makes the least direct gap 3.00 eV, as in HSE06. The band gap in HSE06 is 2.20 eV, and without phonons nothing is absorbed between the two.", "The transition across r²SCAN's least direct gap, at Γ, is allowed: its Kane energy 2|p|²/m is 1.17 eV, as a mean over polarisations (0.00 across c and 3.5 along c). Another strong transition lies only 0.09 eV higher, and isn't counted.", "The polarisations' onsets lie close together: their spread, from where one reaches 1 per μm to where all do, is 0.08 eV.", "Up to 10 eV, the mean ε₂, smoothed, has peaks of 1.1 at 3.4 eV and 5.4 at 8.0 eV.", "The mean index rises by 0.0629 from 656 to 486 nm, for an Abbe number of 16.5, which doesn't count, since with phonons the crystal would absorb some of that light across its indirect gap.", "Sunlight (AM1.5G) offers 10.6 mA/cm² above the band gap of 2.20 eV, of which a film 500 nm thick on a mirror, with no reflection at its front, absorbs 1.7 by direct transitions. With only the radiative loss of a perfect absorber with that gap, a film's efficiency would be 2.8%. With so indirect a gap a real film also absorbs with a phonon's help, as silicon does, and could be far more efficient."]}, "run_times": {"this_property": ["HSE06 single point with band energies (11 atoms, 147 k-points, bands at 3 k-points): 35 s on 16 vCPUs (AMD EPYC).", "r²SCAN single point with independent-particle optics, 2 runs (11 atoms, 100 k-points): 10 s (1 k-point for the optics, 33 empty bands) and 2.4 min (53 empty bands) on 4 vCPUs (AMD EPYC).", "Together these used 20 vCPU-minutes."]}}